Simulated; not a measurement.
{"formula": "La3CoInS7", "space_group": "P6_3", "property": "Bader charges", "method": {"name": "r²SCAN, with Bader's analysis of the density", "program": "our DFT code", "known_error": "In our tests on over 100 crystals, our DFT code's and VASP's mean charges of an element differed by 0.01 e in the median, and by about 0.3 e at most, in perchlorates, where our DFT code's match a calculation with all the electrons."}, "notes": ["Sites are numbered by element in the order of the structure's list, and are given only where an element's atoms differ by 0.05 e or more.", "A Bader charge is not an oxidation state: in a salt it's usually smaller, and in an alloy it also counts how the atoms share the space.", "Our own script averages the atoms' charges, and gives any maximum of the density on a bond between two like atoms of a non-metal or metalloid to those atoms.", "The remaining notes are on the crystal's structure and ground state.", "r²SCAN can choose the wrong magnetic order, or give one to a crystal that really has none."], "caution": "The crystal's structure or ground state is in some doubt; see the notes after the results.", "values": {"mean_charges_e": {"La": 1.96, "Co": 0.95, "In": 1.32, "S": -1.16}, "charges_of_unlike_sites_e": {"S1": -1.15, "S2": -1.14, "S3": -1.19}, "mean_basin_volumes_Å3": {"La": 20.9, "Co": 11.3, "In": 17.4, "S": 27.5}}, "structure": {"cell": {"a": 10.146, "c": 6.372}, "sites": [["La", "6c", 0.1521, 0.3737, 0], ["Co", "2a", 0, 0, 0.2047], ["In", "2b", "1/3", "2/3", 0.5709], ["S", "2b", "1/3", "2/3", 0.1935], ["S", "6c", 0.082, 0.5662, 0.7367], ["S", "6c", 0.0955, 0.2264, 0.4195]], "relaxed_in": "r²SCAN", "starting_structure": "a measured one from the Crystallography Open Database"}, "ground_state": {"method": "r²SCAN", "program": "our DFT code", "energy_above_hull_meV_per_atom": 29, "magnetic_order": "ferromagnetic", "kind_of_order_is_decided_in_this_method": false}, "notes_on_the_results": {"notes": ["The remaining notes are on the crystal's structure and ground state.", "The magnetic order is undecided, since the lowest states are too close to rank with confidence.", "Without a U, the gap in r²SCAN of a compound with moments on an open d shell can be several times too narrow."]}, "run_times": {"this_property": ["Our DFT code, r²SCAN single point with Bader charges (24 atoms, 96 k-points, spin-polarised): 60 s on 16 vCPUs (AMD EPYC)."]}}